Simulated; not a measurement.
{"formula": "Ca3Zn2Sb4", "space_group": "C2/m", "property": "optical response and colour of a metal", "method": {"name": "r²SCAN+rVV10", "program": "dft", "known_error": "In our tests on 21 metals, its reflectance near 633 nm missed the measured one by 4 percentage points in the median, but by 19 to 28 in copper, TiN and AuAl₂, and in an earlier test by 38 in VN."}, "notes": ["The spectrum is that of independent particles, without local fields or spin–orbit coupling. The free electrons' damping isn't calculated, but taken as 0.1 eV. The transitions between bands are smeared by 0.1 eV, and their lifetimes, which would smooth peaks and dips, are left out.", "A reflectance is a flat surface's at normal incidence, and the colour is that of its mirror reflection in daylight. They and ε are means over polarisations. The film is free-standing and has that mean ε, and the sunlight is AM1.5G. The sphere is far smaller than the wavelength, and a value for a range is a mean over photon energy. The dip is the lowest clear local minimum from 390 to 750 nm, and its place is only rough.", "The lowest plasmon is taken as the first energy at which ε₁ rises through zero with an ε₂ under 2, or under 5 if that zero is sharp. The strongest peak of energy loss can lie far higher. Over 8 eV ε₁ often grazes zero, so the plasmon can be many eV wide, and another zero could have counted. Its energy hasn't been tested against measurement."], "structure": {"cell": {"a": 13.622, "b": 4.22, "c": 9.536, "beta": 119}, "sites": [["Ca", "2a", 0, 0, 0], ["Ca", "4i", 0.3747, 0, 0.3032], ["Zn", "4i", 0.3058, 0, 0.6397], ["Sb", "4i", 0.0841, 0, 0.39], ["Sb", "4i", 0.3053, 0, 0.9206]], "relaxed_in": "r²SCAN+rVV10", "starting_structure": "a calculated one from the Alexandria database"}, "values": {"unscreened_plasma_energy_of_free_electrons_eV": 2.6, "least_unscreened_plasma_energy_over_polarisations_eV": 0.85, "polarisation_of_plasmon_and_onset": "in the direction in which the crystal conducts best", "lowest_plasmon_eV": 13.52, "interband_onset_eV": null, "reflectance_percent": {"450 nm": 46, "550 nm": 39, "633 nm": 44, "650 nm": 44}, "permittivity_at_633_nm": {"ε1": 6.1, "ε2": 11}, "dip_in_reflectance": {"wavelength_nm": 540, "reflectance_percent": 39}, "interband_ε2": {"0.5 eV": 22, "0.75 eV": 17, "1 eV": 19, "1.25 eV": 14, "1.5 eV": 14, "2 eV": 11, "3 eV": 16, "5 eV": 8.0}, "colour_CIELAB": {"L*": 70, "a*": 5, "b*": -5, "C*": 7}, "sunlight_absorbed_by_an_opaque_piece_percent": 55, "daylight_through_a_10_nm_film_percent": 38, "width_of_hyperbolic_range_eV": 0.21, "absorption_of_a_small_sphere_in_water_um2_per_um3": {"400 to 700 nm": 11, "700 to 1350 nm": 4.8}, "mean_interband_ε2_from_800_to_2500_nm": 17}, "ground_state": {"method": "r²SCAN+rVV10", "program": "dft", "energy_above_hull_meV_per_atom": 117, "magnetic_order": "none"}, "notes_on_the_results": {"notes": ["The free electrons' plasma energy is 2.60 eV (3.3 along b, 3.0 at 26° from c and 0.9 at 55° from a). The plasmon is given for light polarised in the direction in which the crystal conducts best. That polarisation's ε₁ first rises through zero at 0.77 eV, but with an ε₂ of 11 that is too damped to count as a plasmon. The lowest zero that is sharp, or has little loss, is the plasmon at 13.52 eV.", "Up to 8 eV, the mean ε₂ of the transitions between bands has a local peak of 16 at 3.0 eV. For light polarised in the direction in which the crystal conducts best, the ε₂ of the transitions between bands is already over 1 at 0.3 eV, the lowest energy that is looked at, so no onset is given. A clear window, in which it stays under 1 just above the plasmon, is looked for only where the plasmon lies under 5 eV.", "At 633 nm, by axis, ε is −4.4 + 17i at 28° from c, 5.7 + 9.5i along b and 17 + 7.3i at 57° from a. Depending on the polarisation, the reflectance runs from 35 to 57%, a contrast of 21 points by the unrounded values.", "The absorption of a small sphere of it in water has no strong, clear peak between 0.5 and 5 eV, but rises to 68 μm² per μm³ by 5 eV. The sphere's plasmon needs ε₁ near −3.5 and a small ε₂.", "From 0.31 eV to 0.52 eV the crystal is hyperbolic: ε₁ is negative for one polarisation and positive for another, and in both larger in size than ε₂. The loss matters least at 0.38 eV, where ε is −49 + 31i along b and 9.4 + 6.0i at 56° from c. Its lower end is set by the positive ε₁, and just beyond it ε is 7.4 + 7.8i at 56° from a. Its upper end is set by the negative ε₁, and just beyond it ε is −18 + 19i along b.", "The remaining notes are on the crystal's structure and ground state.", "Another structure of this formula, one from Alexandria in space group C2/m too but with its atoms arranged differently, lies 95 meV per atom below the crystal."]}, "run_times": {"this_property": ["r²SCAN+rVV10 single point with independent-particle optics (9 atoms, 240 k-points, 120-point k-mesh for the optics, 139 bands, k·p interpolation between the k-points): 63 s on 16 vCPUs (Intel Xeon)."]}}